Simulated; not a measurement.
{"material": "amorphous Ti₂₃Ta₂₂Te₅₅ oxide", "nominal_atomic_percent": {"O": 67.85, "Ta": 7.07, "Te": 17.68, "Ti": 7.4}, "how_its_cells_were_made": "The learned potential PET-MAD-S 1.6 cooled 6 melts of about 100 atoms (starting temperature 3200 to 4200 K) at 69 to 93 K/ps, with its pressure corrected to DFT's, to 45% of their starting temperature, and then to 300 K in a few ps. VASP, in r²SCAN+rVV10 without spin, then relaxed each glass's atoms and volume at 0 K. Springs kept the hot anions from pairing. So fast a quench leaves more disorder than a real glass has, and the composition may really crystallise or unmix.", "cell": "Number 6 of 6. One cell's values scatter about the glass's.", "atoms_in_the_cell": {"O": 67, "Ta": 6, "Te": 18, "Ti": 8}, "structure": {"method": "A learned potential's quench, last relaxed in r²SCAN+rVV10 by our DFT code.", "cubic_cell_side_angstrom": 11.235, "positions_angstrom": {"O": [[5.17, 1.88, 8.24], [4.57, 9.07, 9.46], [6.07, 7.89, 2.33], [2.23, 7.08, 6.45], [1.67, 6.95, 1.41], [1.77, 8.53, 3.64], [8.37, 8.93, 3.21], [11.19, 0.5, 5.74], [9.57, 4.02, 4.81], [5.72, 5.36, 3.64], [2.25, 11.11, 3.58], [8.17, 6.23, 9.33], [7.43, 6.32, 6.0], [1.06, 9.63, 1.29], [1.03, 4.33, 11.1], [0.85, 0.74, 11.22], [6.58, 4.23, 8.17], [9.37, 11.22, 0.85], [0.95, 2.91, 4.34], [9.31, 4.76, 7.4], [5.84, 11.11, 10.2], [11.16, 2.73, 6.9], [7.13, 0.21, 7.38], [6.15, 2.7, 5.24], [2.21, 8.18, 10.16], [0.56, 9.14, 6.04], [10.22, 4.11, 9.76], [6.61, 8.48, 5.06], [4.7, 3.95, 1.74], [0.12, 4.67, 2.34], [6.97, 3.12, 2.52], [8.43, 2.3, 8.63], [9.2, 9.83, 5.5], [4.57, 9.64, 3.87], [9.54, 7.48, 6.6], [4.53, 5.92, 5.84], [6.58, 5.53, 1.05], [3.57, 3.7, 4.55], [6.99, 11.11, 4.14], [10.23, 1.64, 3.45], [5.03, 0.09, 5.9], [1.81, 2.09, 2.09], [10.87, 9.42, 10.35], [2.54, 5.92, 3.85], [7.86, 4.02, 10.81], [2.78, 5.62, 9.48], [7.08, 8.37, 7.74], [3.1, 0.54, 9.6], [4.7, 7.15, 11.12], [5.1, 6.63, 8.32], [1.82, 3.05, 8.86], [10.32, 7.72, 1.55], [4.55, 8.67, 6.55], [0.02, 5.98, 5.74], [10.23, 2.77, 1.01], [5.08, 3.54, 10.46], [7.02, 1.72, 0.41], [2.72, 1.29, 5.78], [0.03, 6.56, 10.29], [4.42, 1.76, 3.3], [6.73, 10.48, 1.66], [3.38, 0.05, 1.01], [8.61, 1.61, 5.67], [7.25, 8.55, 10.61], [10.91, 1.04, 9.01], [9.15, 6.77, 4.02], [8.83, 10.92, 9.55]], "Ta": [[6.79, 0.97, 5.61], [2.67, 1.92, 4.1], [0.73, 8.09, 11.22], [5.79, 7.18, 6.65], [8.36, 4.18, 9.0], [5.43, 3.43, 3.58]], "Te": [[10.4, 4.58, 0.49], [3.73, 10.05, 5.52], [4.85, 3.71, 8.64], [8.97, 0.63, 7.94], [5.04, 6.1, 1.97], [1.1, 1.6, 7.82], [5.56, 9.34, 11.08], [8.35, 8.04, 9.06], [0.97, 6.83, 3.15], [0.37, 7.42, 6.93], [2.77, 5.27, 5.65], [7.91, 0.82, 1.76], [10.88, 10.24, 4.72], [4.67, 0.03, 8.7], [2.67, 9.78, 2.23], [8.63, 7.3, 2.22], [2.52, 1.52, 0.21], [0.99, 4.93, 9.27]], "Ti": [[10.28, 2.36, 5.18], [10.47, 11.16, 10.62], [8.38, 8.16, 5.22], [3.83, 7.2, 9.62], [9.28, 5.5, 5.81], [6.41, 3.58, 0.7], [0.15, 2.8, 2.57], [6.39, 9.45, 3.3]]}}, "density": {"method": "The volume that VASP's r²SCAN+rVV10 gave after the learned potential's quench.", "known_error": "It was 4% from the measured density (root mean square) in 45 oxide glasses and dense films.", "g_per_cm3": 5.66}, "thermal_conductivity": {"method": "Calculated by the harmonic theory of Allen and Feldman, in r²SCAN+rVV10 without spin, by our plane-wave PAW DFT code. That relaxed the cell's atoms again at its volume, to 0.003 eV/Å, and found its force constants by perturbation theory, at 500 eV and Γ. They were interpolated to 4×4×4 wavevectors, with the long-ranged forces of the Born charges. A mode's diffusivity sums its couplings to the others by the heat flux, and we gave that sum's delta function a Gaussian's standard deviation of 1 meV, which is four spacings of the lower half of the modes. The modes have Bose–Einstein statistics, and the structure is frozen at every temperature. Anharmonicity, the long free paths of sound waves, any electrons' heat and a film's interfaces are left out.", "known_error": "It usually reads low, and it failed its check on films. For about 55 bulk oxide glasses at room temperature, it gave a median 0.8 of the measured value, and 0.65 to 1.1 for eight in ten. About a quarter of those were measured as diffusivities, which we multiplied by our own heat capacities. For 19 oxide and nitride films the median was 0.8 too, but that range was 0.5 to 1.6, and it predicted the changes between one laboratory's films no better than assuming none. In–Zn and In–Ga–Zn oxides read 0.45 to 0.75, and no oxide of Hf or Zr could be checked. Other temperatures are nearly unchecked, and the cold values can be much lower still, as Si₃N₄'s was at 100 K.", "at_300_k_w_per_m_k": 0.608, "along_x_y_and_z_at_300_k_w_per_m_k": [0.593, 0.666, 0.567], "by_temperature_w_per_m_k": {"100 K": 0.325, "150 K": 0.433, "200 K": 0.51, "250 K": 0.567, "300 K": 0.608, "400 K": 0.662, "500 K": 0.692, "600 K": 0.71}}, "dielectric_response": {"method": "Perturbation theory in r²SCAN+rVV10 by our DFT code, on a shifted 2×2×2 mesh, with the ions' part from the harmonic modes at Γ. One soft mode can dominate that part in a cell.", "known_error": "These weren't themselves checked against measurements. In 356 oxide cells both constants were a median 2% above those of a method in VASP, whose static constant erred by about 25% against measured oxides. That one was 1.6 to 1.8 times too high for five of nine films with much La or Zr, and only 0.4 to 0.6 of the four highest measured constants, those of Nb₂O₅, SrTa₂O₆, LaLuO₃ and a bismuth borate.", "electronic_dielectric_constant": 4.83, "static_dielectric_constant": 25.5, "mean_born_charges_e": {"O": -2.43, "Ta": 6.68, "Te": 4.48, "Ti": 5.27}}, "run_times": ["r²SCAN+rVV10 relaxation, perturbation theory with a field and Allen–Feldman sums in our DFT code (99 atoms): 614 s on 16 vCPUs (AMD EPYC)."]}